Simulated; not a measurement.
{"formula": "Y2MgSe3", "space_group": "I4/mmm", "property": "electric field gradients and quadrupole couplings", "method": {"name": "r²SCAN", "program": "dft", "known_error": "In our tests on 74 crystals, 83 quadrupole couplings of various elements lay typically 10% from the measured ones, and within 25% four times in five, though small ones can be far off."}, "notes": ["The gradients are for atoms at rest. Vzz is the tensor's principal value of largest size. A coupling is the size of eQVzz/h, for the isotope's tabulated quadrupole moment Q (Stone, IAEA, INDC(NDS)-0833, 2021). A site's number counts its element's sites in the structure's order."], "caution": "Some of these results are doubtful; see the notes after them.", "values": {"sites": {"Y": {"Vzz_1e21_V_per_m2": 2.88, "asymmetry": 0.0}, "Mg": {"Vzz_1e21_V_per_m2": -0.12, "asymmetry": 0.0, "Vzz_axis": "along c (towards a neighbouring Se)", "isotope": "25Mg", "quadrupole_coupling_size_MHz": 0.576, "highest_NQR_line_MHz": 0.173}, "Se1": {"Vzz_1e21_V_per_m2": -1.97, "asymmetry": 0.0}, "Se2": {"Vzz_1e21_V_per_m2": 5.07, "asymmetry": 0.0}}}, "structure": {"cell": {"a": 3.992, "c": 17.302}, "sites": [["Y", "4e", 0, 0, 0.3243], ["Mg", "2a", 0, 0, 0], ["Se", "2b", 0, 0, 0.5], ["Se", "4e", 0, 0, 0.1558]], "relaxed_in": "r²SCAN", "starting_structure": "a calculated one from the Alexandria database"}, "ground_state": {"method": "r²SCAN", "program": "dft", "energy_above_hull_meV_per_atom": 68, "magnetic_order": "none"}, "notes_on_the_results": {"notes": ["At Y, Se1 and Se2, a coarser mesh of k-points may change the gradient by up to a quarter, or by 0.04 × 10²¹ V/m² where it is small."]}, "run_times": {"this_property": ["r²SCAN single point with electric field gradients (6 atoms, 3,087 k-points): 11 s on 16 vCPUs (AMD EPYC).", "r²SCAN single point with electric field gradients (6 atoms, 1,600 k-points): 21 s on 4 vCPUs (AMD EPYC).", "Together these used 4.3 vCPU-minutes."]}}